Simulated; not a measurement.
{"formula": "MgPd5Zn4", "space_group": "P4/mmm", "property": "optical response and colour of a metal", "method": {"name": "r²SCAN", "program": "dft", "known_error": "In our tests on 21 metals, its reflectance near 633 nm missed the measured one by 4 percentage points in the median, but by 19 to 28 in copper, TiN and AuAl₂, and in an earlier test by 38 in VN."}, "notes": ["The spectrum is that of independent particles, without local fields or spin–orbit coupling. The free electrons' damping isn't calculated, but taken as 0.1 eV. The transitions between bands are smeared by 0.1 eV, and their lifetimes, which would smooth peaks and dips, are left out.", "A reflectance is a flat surface's at normal incidence, and the colour is that of its mirror reflection in daylight. They and ε are means over polarisations. The film is free-standing and has that mean ε, and the sunlight is AM1.5G. The sphere is far smaller than the wavelength, and a value for a range is a mean over photon energy.", "The lowest plasmon is taken as the first energy at which ε₁ rises through zero with an ε₂ under 2, or under 5 if that zero is sharp."], "caution": "The crystal's structure or ground state is in some doubt; see the notes after the results.", "values": {"unscreened_plasma_energy_of_free_electrons_eV": 6.74, "least_unscreened_plasma_energy_over_polarisations_eV": 6.35, "polarisation_of_plasmon_and_onset": "along c", "lowest_plasmon_eV": null, "interband_onset_eV": null, "reflectance_percent": {"450 nm": 49, "550 nm": 56, "633 nm": 64, "650 nm": 65}, "permittivity_at_633_nm": {"ε1": -7.1, "ε2": 10}, "interband_ε2": {"0.5 eV": 49, "0.75 eV": 23, "1 eV": 18, "1.25 eV": 14, "1.5 eV": 11, "2 eV": 9.6, "3 eV": 8.5, "5 eV": 7.2}, "plasmonic_quality_−ε1/ε2_at_633_nm": 0.7, "colour_CIELAB": {"L*": 80, "a*": 3, "b*": 8, "C*": 8}, "sunlight_absorbed_by_an_opaque_piece_percent": 32, "daylight_through_a_10_nm_film_percent": 39, "width_of_hyperbolic_range_eV": 0.0, "absorption_of_a_small_sphere_in_water_um2_per_um3": {"400 to 700 nm": 26, "700 to 1350 nm": 4.8}, "mean_interband_ε2_from_800_to_2500_nm": 20}, "structure": {"cell": {"a": 2.923, "c": 16.694}, "sites": [["Mg", "1a", 0, 0, 0], ["Pd", "1d", 0.5, 0.5, 0.5], ["Pd", "2h", 0.5, 0.5, 0.1091], ["Pd", "2h", 0.5, 0.5, 0.304], ["Zn", "2g", 0, 0, 0.2054], ["Zn", "2g", 0, 0, 0.402]], "relaxed_in": "r²SCAN", "starting_structure": "a calculated one from the Alexandria database"}, "ground_state": {"method": "r²SCAN", "program": "dft", "energy_above_hull_meV_per_atom": 7, "magnetic_order": "none"}, "notes_on_the_results": {"notes": ["The free electrons' plasma energy is 6.74 eV (6.3 across c and 7.5 along c). The plasmon is given for light polarised along c, where the crystal conducts best. That polarisation's ε₁ first rises through zero at 4.31 eV, but with an ε₂ of 5.8 that is too damped to count as a plasmon. That polarisation has no plasmon up to 24 eV.", "For light polarised along c, the ε₂ of the transitions between bands is already over 1 at 0.3 eV, the lowest energy that is looked at, so no onset is given.", "At 633 nm, by axis, ε is −4.8 + 13i across c and −12 + 5.5i along c. Depending on the polarisation, it reflects 55% across c and 80% along c, a contrast of 25 points.", "The absorption of a small sphere of it in water has no strong, clear peak between 0.5 and 5 eV, but rises to 63 μm² per μm³ by 5 eV. The sphere's plasmon needs ε₁ near −3.5 and a small ε₂.", "From 4.60 eV to 5.04 eV, ε₁ is negative for one polarisation and positive for another, and that is the widest of several such stretches. But to count as hyperbolic it has to be larger in size than ε₂ in both, and no such range is 0.05 eV wide. Within that stretch it comes nearest at 4.84 eV, where ε is 1.1 + 6.8i across c and −1.1 + 7.0i along c.", "The remaining notes are on the crystal's structure and ground state.", "The crystal's relaxation moved far from the starting structure."]}, "run_times": {"this_property": ["r²SCAN single point with independent-particle optics (10 atoms, 484 k-points, 242-point k-mesh for the optics, 146 bands, k·p interpolation between the k-points): 2.6 min on 4 vCPUs (AMD EPYC)."]}}